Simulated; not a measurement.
{"formula": "CuVF6", "space_group": "P-1", "property": "dielectric response", "method": {"name": "r²SCAN finite displacements for the vibrations and the Born charges, by forces and Berry phases, and HSE06 perturbation theory for the electronic permittivity, at 0 K, in its magnetic order", "program": "dft", "known_error": "In our tests of this method on magnetic insulators in which HSE06 gave a value, most of them with a U, the electronic permittivity was typically 5% from the measured one (12 crystals, whose mean errors reached 10%), and the static one typically 7% (15, many measured at room temperature, whose mean errors reached 21%)."}, "notes": ["Perturbation theory here doesn't take r²SCAN with spin, so the electronic permittivity is HSE06's, on the same structure.", "The indices and the reflectance, at normal incidence, hold well below the gap and above the vibrations, and the polarisability is by Clausius and Mossotti's relation. A single permittivity is a mean over directions, and the single index and the reflectance follow from the mean electronic permittivity. The principal indices are listed lowest first, and the birefringence is their spread.", "Tensors have x along a and y in the plane of a and b, and a Born tensor is that of the atom at its site's listed position, with a row for each direction of the field. An element's sites are numbered in the structure's order.", "The listed frequencies are harmonic, at Γ and transverse, with each degenerate set given once. Stability away from Γ wasn't calculated.", "The remaining notes are on the crystal's structure and ground state.", "r²SCAN can choose the wrong magnetic order, or give one to a crystal that really has none."], "caution": "Some of these results are doubtful; see the notes after them.", "values": {"static_permittivity": 7.28, "electronic_permittivity": 2.62, "ionic_permittivity": 4.66, "refractive_index": 1.62, "principal_refractive_indices": [1.589, 1.623, 1.641], "birefringence": 0.052, "reflectance_below_the_gap": 0.056, "electronic_polarisability_Å3_per_formula_unit": 8.11, "static_permittivity_tensor": [[6.49, 0.55, 0.49], [0.55, 7.58, 0.24], [0.49, 0.24, 7.77]], "electronic_permittivity_tensor": [[2.6, -0.06, -0.03], [-0.06, 2.58, 0.01], [-0.03, 0.01, 2.67]], "born_charges_e": [{"site": "Cu", "mean": 2.48, "tensor": [[2.68, -0.42, -0.22], [0.04, 2.07, -0.42], [0.29, -0.4, 2.69]]}, {"site": "V", "mean": 4.44, "tensor": [[4.2, 0.79, -0.87], [-0.65, 4.64, 0.44], [0.54, 0.7, 4.49]]}, {"site": "F1", "mean": -1.12, "tensor": [[-1.64, 0.16, -0.62], [0.47, -0.62, 0.21], [-1.05, 0.16, -1.1]]}, {"site": "F2", "mean": -1.13, "tensor": [[-1.07, -0.58, 0.98], [-0.37, -1.0, 0.57], [0.5, 0.51, -1.33]]}, {"site": "F3", "mean": -1.21, "tensor": [[-0.72, 0.24, 0.19], [0.21, -1.73, -0.8], [0.14, -0.82, -1.17]]}], "infrared_active_frequencies_cm-1": [132, 153, 182, 194, 238, 263, 293, 402, 410, 526, 533, 637], "permittivity_that_each_adds": [0.87, 0.85, 0.3, 0.5, 0.25, 0.14, 0.14, 0.05, 0.08, 0.55, 0.51, 0.42], "other_optical_frequencies_cm-1": [121, 128, 216, 290, 300, 324, 453, 483, 618], "highest_polar_longitudinal_frequency_cm-1": 786}, "structure": {"cell": {"a": 4.877, "b": 4.982, "c": 5.212, "alpha": 116.43, "beta": 89.97, "gamma": 117.69}, "sites": [["Cu", "1a", 0, 0, 0], ["V", "1f", 0.5, 0, 0.5], ["F", "2i", 0.1286, 0.8819, 0.2614], ["F", "2i", 0.2612, 0.8753, 0.7536], ["F", "2i", 0.4114, 0.5625, 0.2769]], "relaxed_in": "r²SCAN", "starting_structure": "a calculated one, made by putting other elements into a structure from the Materials Project or the Crystallography Open Database and relaxing it with the learned potential PET-OMat"}, "ground_state": {"method": "r²SCAN", "program": "dft", "energy_above_hull_meV_per_atom": 0, "magnetic_order": "ferrimagnetic"}, "notes_on_the_results": {"notes": ["Of the 4.66 that the ions add to the mean permittivity, 0.87 comes from the vibration at 132 cm⁻¹ (kinetic energy 72% F and 28% Cu), 0.85 from that at 153 cm⁻¹ (55% Cu and 39% F) and 0.55 from that at 526 cm⁻¹ (76% F and 22% V). The polar vibrations' mean frequency, weighted by what each adds and taken over inverse squares, is 195 cm⁻¹.", "The lowest optical vibration's kinetic energy is 100% F, and the highest one's 57% F and 43% V.", "Where the gap without exact exchange is narrow or closed, as it is here, HSE06's electronic permittivity can be far off.", "The structure's symmetry forbids piezoelectricity.", "For comparison, the crystal was relaxed again and calculated wholly in PBEsol, with a U of 7 eV on Cu and 2.4 eV on V. Its volume there is 4.2% larger. Its gap on the k-mesh is then 1.37 eV. That gives a mean electronic permittivity of 3.09 and a static one of 8.14, with the lowest vibration at 104 cm⁻¹. That relaxation, and any run in PBEsol with phonons or Berry phases, count in this record's times, but not in its values.", "The remaining notes are on the crystal's structure and ground state.", "Without a U, the gap in r²SCAN of a compound with moments on an open d shell can be several times too narrow."]}, "run_times": {"this_property": ["r²SCAN finite-difference Γ-point phonons with their ground state (8 atoms, 432 k-points, spin-polarised): 3.2 min on 16 vCPUs (AMD EPYC).", "r²SCAN single point with Berry-phase polarisation, 25 runs (8 atoms, 448 k-points, spin-polarised): 13 to 40 s each on 16 vCPUs, summing to 8.0 min.", "HSE06 single point (8 atoms, 100 k-points, spin-polarised): 23 s on 16 vCPUs (AMD EPYC).", "HSE06 DFPT permittivity and Born charges with their ground state (8 atoms, 100 k-points, further k-points of its own for the field's response, spin-polarised): 3.9 min on 16 vCPUs (AMD EPYC).", "PBEsol+U single point, 4 runs (8 atoms, spin-polarised): from 7 s to 11 s (both of those: 120 k-points) on 4 vCPUs (AMD EPYC), summing to 34 s.", "PBEsol+U single point (8 atoms, 392 k-points, spin-polarised): 15 s on 16 vCPUs (AMD EPYC).", "PBEsol+U search for the lowest filling of the orbitals, 2 runs (8 atoms, 3×3×3 k-mesh, spin-polarised, light settings): 6 to 14 s each on 4 vCPUs (AMD EPYC).", "PBEsol+U relaxation (8 atoms, 120 k-points, spin-polarised, 8 steps): 12 s on 16 vCPUs (AMD EPYC).", "PBEsol+U single point with band energies, 2 runs (8 atoms, 392 k-points, spin-polarised): 13 s (bands at 31 k-points) and 16 s (bands at 317 k-points) on 16 vCPUs (AMD EPYC).", "PBEsol+U DFPT Γ-point phonons, permittivity and Born charges with their ground state (8 atoms, 240 k-points, further k-points of its own for the field's response, spin-polarised): 59 s on 16 vCPUs (AMD EPYC).", "Together these used 4.7 vCPU-hours."]}}